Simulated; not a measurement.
{"formula": "ScAl2", "space_group": "Fd-3m", "property": "relaxed structure and ground state", "method": {"name": "r²SCAN", "program": "VASP 6.6.1", "in_general": "The crystal is relaxed with density functional theory in VASP, a plane-wave PAW code, using r²SCAN, a meta-GGA functional, with spin. DFT starts from a learned potential's guess (PET-MAD or PET-OMat) where that lies near the starting structure, and from the starting structure too where the guess goes far. A few collinear magnetic orders are tried wherever a moment survives, and the relaxation keeps the starting symmetry unless such an order lowers it. All this is at 0 K, for perfectly ordered crystals, without zero-point energy, spin–orbit coupling, a Hubbard U or long-range dispersion forces. VASP gives the energies, forces and stresses, and our own optimiser moves the atoms and the cell, with the stress corrected for the finite cutoff."}, "values": {"volume_Å3_per_atom": 17.95, "density_g_per_cm3": 3.05, "formation_energy_eV_per_atom": -0.528, "cohesive_energy_eV_per_atom": 4.27, "band_gap_eV": 0.0, "magnetic_order": "none"}, "structure": {"origin_choice": 2, "cell": {"a": 7.552}, "sites": [["Sc", "8a", 0.125, 0.125, 0.125], ["Al", "16d", 0.5, 0.5, 0.5]], "relaxed_in": "r²SCAN", "starting_structure": "a calculated one from the Materials Project", "before_relaxation": {"space_group": "Fd-3m", "origin_choice": 2, "cell": {"a": 7.555}, "sites": [["Sc", "8a", 0.125, 0.125, 0.125], ["Al", "16d", 0.5, 0.5, 0.5]]}}, "notes_on_the_results": {"notes": ["Relaxed ScAl₂: space group Fd-3m, 6 atoms in the primitive cell, 17.95 Å³ per atom, 3.05 g/cm³", "Neighbours: Sc has 12 Al at 3.13 Å and 4 Sc at 3.27 Å. Al has 6 Al at 2.67 Å and 6 Sc at 3.13 Å [icosahedron].", "Formation energy: −0.528 eV per atom, from hcp Sc (space group P6_3/mmc, ferromagnetic in r²SCAN, unlike the real metal; the moments lower it by about 40 meV per atom) and fcc Al (space group Fm-3m).", "Cohesive energy: 4.27 eV per atom, from free atoms. The elements' own are Sc 4.02, Al 3.60.", "Magnetism: no moments. No lower state came from starting with parallel spins.", "Band gap (r²SCAN): none, so it is a metal. The density of states at the Fermi level, averaged over about 0.1 eV, is 0.56 per eV per atom."]}, "run_times": {"this_calculation": ["VASP, r²SCAN single point, 4 runs (6 atoms): from 33 s (6×6×6 k-mesh, light settings) to 75 s (6×6×6 k-mesh, spin-polarised, light settings) on 4 vCPUs (AMD EPYC), summing to 3.6 min.", "The learned potential PET-OMat, finite-difference Hessian to precondition DFT's relaxation (6 atoms): 6 s on 4 vCPUs (Intel Xeon).", "VASP, r²SCAN relaxation (6 atoms, 6×6×6 k-mesh, 2 steps): 1.8 min on 4 vCPUs (AMD EPYC).", "VASP, r²SCAN single point with band energies (6 atoms, 432 k-points, bands at 45 k-points): 2.1 min on 4 vCPUs (AMD EPYC).", "Together these used 31 vCPU-minutes."]}}